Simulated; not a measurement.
{"formula": "CaLa2MgIr", "space_group": "P4/mmm", "property": "Mössbauer parameters", "of": {"nucleus": "193Ir"}, "method": {"name": "r²SCAN", "program": "dft", "known_error": "These runs use's own PAW data, which differ from the ground state's."}, "notes": ["Spin–orbit coupling is left out, which can move the gradients at and beside Ir. In our tests it moved some heavy elements' by next to nothing, and Bi's in Bi₂Se₃ by over half."], "structure": {"cell": {"a": 5.576, "c": 5.354}, "sites": [["Ca", "1a", 0, 0, 0], ["La", "2e", 0, 0.5, 0.5], ["Mg", "1c", 0.5, 0.5, 0], ["Ir", "1d", 0.5, 0.5, 0.5]], "relaxed_in": "r²SCAN", "starting_structure": "a calculated one from the Alexandria database"}, "values": {"sites": {"Ir": {"isomer_shift_mm_per_s": 3.28, "quadrupole_splitting_mm_per_s": -8.16, "Vzz_1e21_V_per_m2": -52.9, "asymmetry": 0, "Vzz_axis": "along c (towards a neighbouring Mg)"}}}, "ground_state": {"method": "r²SCAN", "program": "dft", "energy_above_hull_meV_per_atom": 90, "magnetic_order": "none"}, "notes_on_the_results": {"notes": ["The parameters are for atoms at rest. Velocities are for the γ ray of 73 keV. The splitting has the sign of eQVzz, for the ground level's tabulated quadrupole moment Q of +751 mb (Stone, IAEA, INDC(NDS)-0833, 2021).", "By Löwdin's projections in the DFT code, Ir's d orbitals hold 8.23 electrons, and dxy + dx²−y² − (dxz + dyz)/2 − dz² is −0.19, with z along the axis of Vzz. These counts move charge from anions to cations, so they compare only between sites with like neighbours, and to about 0.03 electron. A positive imbalance makes Vzz more positive, but uneven p orbitals, which aren't counted, often outweigh it.", "The isomer shift is against Ir metal, from the density at the nucleus by a straight line that is fitted to the measured shifts of 7 sites. So few sites make the known error itself unsure, and five of them are complex ions, which we calculated in salts of our own choice."]}, "run_times": {"this_property": ["r²SCAN single point with electric field gradients (5 atoms, 2,420 k-points): 37 s on 4 vCPUs (Intel Xeon).", "r²SCAN single point with electric field gradients on a coarser k-mesh as a check (5 atoms, 1,134 k-points): 38 s on 4 vCPUs (Intel Xeon).", "r²SCAN single point (5 atoms, 588 k-points): 10 s on 4 vCPUs (AMD EPYC).", "Together these used 5.7 vCPU-minutes."]}}